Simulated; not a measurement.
{"formula": "Ag8ZnAl2", "space_group": "C2/m", "property": "orbital make-up of the electronic states", "method": {"name": "r²SCAN, with Löwdin's projections of the states", "program": "our DFT code", "known_error": "In our tests on 61 crystals, our DFT code and VASP agreed within 0.05 eV on a centre and 1 point on a share nine times in ten, but another choice of orbitals often changes a share by 10 to 60% of itself, and typically moves a centre by 0.1 eV, or by 0.3 for an early metal's d and 0.7 for a metal's p."}, "notes": ["Our DFT code projects the states on free atoms' orbitals, made orthogonal by Löwdin's method, and our own script averages over energy, so counts and shares are approximate.", "A shell's centre is the mean energy of the middle 80% of its filled states, over all its element's atoms, and its marks are the means around their 10% and 90% points. Its count includes its share of the bonds, so a formally empty shell has one too.", "In our tests against measurement (in arXiv:1505.05245 and arXiv:2007.11150), r²SCAN put the d states of Zn and Cd 1.6 to 3.2 eV too high.", "Energies are from the Fermi level, and states are counted down to −12 eV, or −17 for Zn 3d and Al 3p. A shell may have gaps between its marks, so its centre is a mean and needn't be a level. Weight in a distant band can pull a mark far out, and the centre too.", "Densities of states are of both spins, and are converged to about 5%, except beside narrow peaks and in dips. Those at the Fermi level are averaged over about 0.1 eV, so beside a steep edge they take in its tail."], "caution": "Some of these results are doubtful; see the notes after them.", "values": {"filled_shells": {"Ag 4d": {"electrons_per_atom": 9.8, "centre_eV": -5.27, "lower_mark_eV": -6.6, "upper_mark_eV": -3.9}, "Zn 3d": {"electrons_per_atom": 10.0, "centre_eV": -7.73, "lower_mark_eV": -7.8, "upper_mark_eV": -7.0}, "Al 3p": {"electrons_per_atom": 2.7, "centre_eV": -3.66, "lower_mark_eV": -7.2, "upper_mark_eV": -0.6}}, "states_at_the_fermi_level_per_eV_per_atom": 0.24, "mean_states_per_eV_per_atom_in_ranges_from_the_fermi_level": {"−1.5 to 0 eV": 0.27, "−0.3 to 0 eV": 0.24, "0 to 0.3 eV": 0.25, "0 to 1.5 eV": 0.23}, "shares_at_the_fermi_level_percent": {"Al 3p": 33, "Ag 4d": 13, "the rest": 54}, "states_at_the_fermi_level_per_eV_per_atom_of_its_element": {"Ag 4d": 0.042, "Zn 3d": 0.004, "Al 3p": 0.44}}, "structure": {"cell": {"a": 14.247, "b": 4.169, "c": 6.416, "beta": 107.35}, "sites": [["Ag", "4i", 0.0966, 0, 0.4539], ["Ag", "4i", 0.1795, 0, 0.921], ["Ag", "4i", 0.3582, 0, 0.8023], ["Ag", "4i", 0.4538, 0, 0.2687], ["Zn", "2a", 0, 0, 0], ["Al", "4i", 0.2771, 0, 0.3578]], "relaxed_in": "r²SCAN", "starting_structure": "a calculated one from the Alexandria database"}, "ground_state": {"method": "r²SCAN", "program": "our DFT code", "energy_above_hull_meV_per_atom": 29, "magnetic_order": "none"}, "notes_on_the_results": {"notes": ["Within 1.5 eV of the Fermi level the density of states, per eV and atom and averaged over about 0.1 eV, is highest (0.30) at −1.35 eV. Within 1.5 eV of the Fermi level it is lowest (0.20) at +1.40 eV.", "The rest of the states lies in shells that aren't named, such as most elements' outer s, or in no orbital, as between the atoms. At the Fermi level it is so large that the named shells are a poor description. Most metals' empty p shells aren't projected on, so their neighbours' counts and shares take in part of that weight."]}, "run_times": {"this_property": ["Our DFT code, r²SCAN single point with density of states (11 atoms, 486 k-points, 3,179-point k-mesh for the density of states): 65 s on 16 vCPUs (AMD EPYC)."]}}